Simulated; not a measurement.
{"formula": "K2NpSnBr8", "space_group": "P2/m", "property": "magnetic ground state among collinear orders", "method": {"name": "r²SCAN+U (U = 1 eV on Np)", "program": "dft", "known_error": "Our tests don't give its error for the magnetic order of a compound of Np or Pu, and it can choose the wrong order, or give one to a crystal that really has none."}, "notes": ["The moments are spins alone, and a site's is that within a sphere whose radius is about 0.4 of its atom's shortest bond.", "A label such as Br1 counts that element's sites, in the structure's order.", "The values with spin–orbit coupling rest on a further run, with no atom moved and the spins started along c. All the others leave it out. A small change in an actinide's spin doesn't show that the coupling matters little.", "The moments on neptunium are the spins alone, without the orbital moment, which opposes the spin and is usually as large or larger. The real moments on neptunium, and their order, may be quite different, or they may vanish."], "caution": "Some of these results are doubtful; see the notes after them.", "structure": {"cell": {"a": 6.833, "b": 9.016, "c": 7.565, "beta": 91.71}, "sites": [["K", "2i", 0, 0.2539, 0], ["Np", "1g", 0.5, 0, 0.5], ["Sn", "1h", 0.5, 0.5, 0.5], ["Br", "2m", 0.2809, 0, 0.188], ["Br", "2n", 0.2634, 0.5, 0.184], ["Br", "4o", 0.2687, 0.2284, 0.6306]], "relaxed_in": "r²SCAN+U (U = 1 eV on Np)", "starting_structure": "a calculated one from the Alexandria database"}, "values": {"magnetic_order": "ferromagnetic", "kind_of_order_is_decided_in_this_method": false, "net_moment_μB_per_formula_unit": 3.0, "magnetisation_T": 0.075, "site_moments_μB": {"Np": 3.0, "Br1": -0.03, "Br3": -0.03}, "with_spin_orbit": {"sizes_of_spin_moments_μB": {"Np": 2.85}, "net_spin_moment_μB_per_formula_unit": 2.88}, "without_it_on_the_same_k_points": {"sizes_of_spin_moments_μB": {"Np": 3.0}, "net_spin_moment_μB_per_formula_unit": 3.0}, "list_of_orders": [{"order": "spins opposed in all of the Np–Np pairs at 6.83 Å, none at 7.56 Å and all at 9.02 Å", "energy_meV_per_magnetic_atom": -0.1}, {"order": "spins opposed in all of the Np–Np pairs at 6.83 Å, all at 7.56 Å and all at 9.02 Å", "energy_meV_per_magnetic_atom": -0.1}, {"order": "spins opposed in all of the Np–Np pairs at 6.83 Å, all at 7.56 Å and none at 9.02 Å", "energy_meV_per_magnetic_atom": -0.1}, {"order": "spins opposed in all of the Np–Np pairs at 6.83 Å, none at 7.56 Å and none at 9.02 Å", "energy_meV_per_magnetic_atom": -0.1}, {"order": "parallel spins", "energy_meV_per_magnetic_atom": 0}]}, "ground_state": {"method": "r²SCAN+U", "program": "dft", "energy_above_hull_meV_per_atom": 94}, "notes_on_the_results": {"notes": ["By their coarse meshes of k-points, the list's energies can be several meV off.", "The lowest orders that were compared lie within 1 meV per magnetic atom of each other, so in this method the crystal would order only below about 10 K, if at all, unless other pairs of spins couple more strongly.", "The magnetic order is undecided, since the lowest states are too close to rank with confidence. One of them has opposed spins and no net moment, and the values are for another.", "No state is clearly lower than this one, of those found from eight collinear starts. The list's distances and energies, per Np, are from rougher runs with fewer k-points, on the structure relaxed from parallel spins. With the full k-points, and relaxed only where that promised a gain, the best other state lies 0.1 meV per Np lower. That is so slight that parallel spins are shown by convention. The list leaves out further states, from −0.1 up.", "The electrons with a U may settle in several states, and this is the lowest that a search found in this cell. A run that starts from free atoms' orbitals, with high parallel spins, ends instead in another insulating state. That lies 14 meV per atom above the lowest state that a search of the orbitals finds, with both on a starting guess that a learned potential had relaxed and DFT hadn't."]}}